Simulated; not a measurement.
{"formula": "ScGaO3", "space_group": "C2/c", "property": "dielectric response", "method": {"name": "r²SCAN perturbation theory, at 0 K", "program": "dft", "known_error": "In our tests against measurements, in r²SCAN, electronic permittivities under 5, in transition metals' compounds, were typically 10% off (4 crystals), and static ones under 20 were 4% off (85, mostly measured at room temperature)."}, "notes": ["The indices and the reflectance, at normal incidence, hold well below the gap and above the vibrations, and the polarisability is by Clausius and Mossotti's relation. A single permittivity is a mean over directions, and the single index and the reflectance follow from the mean electronic permittivity. The principal indices are listed lowest first, and the birefringence is their spread.", "Tensors have x along a and y in the plane of a and b, and a Born tensor is that of the atom at its site's listed position, with a row for each direction of the field. An element's sites are numbered in the structure's order.", "The listed frequencies are harmonic, at Γ and transverse, with each degenerate set given once. Stability away from Γ wasn't calculated.", "The remaining notes are on the crystal's structure and ground state.", "The gap in r²SCAN is typically 20 to 30% too narrow, by our tests."], "caution": "The crystal's structure or ground state is in some doubt; see the notes after the results.", "values": {"static_permittivity": 12.6, "electronic_permittivity": 3.86, "ionic_permittivity": 8.77, "refractive_index": 1.97, "principal_refractive_indices": [1.928, 1.962, 2.006], "birefringence": 0.077, "reflectance_below_the_gap": 0.106, "electronic_polarisability_Å3_per_formula_unit": 6.85, "static_permittivity_tensor": [[12.4, 0, -0.2], [0, 12.4, 0], [-0.2, 0, 13.1]], "electronic_permittivity_tensor": [[3.72, 0, -0.01], [0, 3.85, 0], [-0.01, 0, 4.02]], "born_charges_e": [{"site": "Sc1", "mean": 3.77, "tensor": [[3.16, 0, -0.11], [0, 4.19, 0], [-0.29, 0, 3.96]]}, {"site": "Sc2", "mean": 3.84, "tensor": [[3.45, 0, -0.32], [0, 3.68, 0], [-0.06, 0, 4.38]]}, {"site": "Ga", "mean": 2.97, "tensor": [[3.14, 0.17, 0.19], [0.01, 2.81, 0.03], [0.16, 0.05, 2.96]]}, {"site": "O1", "mean": -2.37, "tensor": [[-2.59, 0.01, -0.2], [0.03, -2.24, 0.12], [-0.13, 0.01, -2.27]]}, {"site": "O2", "mean": -2.26, "tensor": [[-1.85, -0.61, -0.21], [-0.66, -2.32, 0.03], [-0.27, 0.11, -2.62]]}, {"site": "O3", "mean": -2.14, "tensor": [[-2.0, -0.44, 0.44], [-0.51, -2.18, -0.17], [0.41, -0.17, -2.23]]}], "infrared_active_frequencies_cm-1": [140, 171, 187, 210, 223, 229, 247, 278, 279, 318, 322, 344, 362, 379, 380, 410, 417, 422, 513, 532, 595, 596, 619, 628, 688, 713, 713], "permittivity_that_each_adds": [0.15, 0.21, 0.01, 0.27, 0.49, 1.3, 0.0, 0.04, 0.0, 0.09, 1.04, 0.47, 1.05, 1.45, 0.36, 0.04, 0.22, 0.14, 0.71, 0.02, 0.07, 0.45, 0.07, 0.02, 0.05, 0.02, 0.05], "other_optical_frequencies_cm-1": [91, 121, 146, 157, 171, 190, 193, 208, 265, 277, 289, 304, 333, 339, 378, 387, 390, 401, 415, 433, 455, 493, 541, 586, 605, 621, 628, 650, 712, 746], "highest_polar_longitudinal_frequency_cm-1": 775}, "structure": {"cell": {"a": 9.753, "b": 9.09, "c": 5.386, "beta": 100.11}, "sites": [["Sc", "4e", 0, 0.0962, 0.25], ["Sc", "4e", 0, 0.7189, 0.25], ["Ga", "8f", 0.1952, 0.4077, 0.3], ["O", "8f", 0.1113, 0.0919, 0.6246], ["O", "8f", 0.1132, 0.2548, 0.1121], ["O", "8f", 0.1381, 0.4243, 0.6118]], "relaxed_in": "r²SCAN", "starting_structure": "a calculated one from the Alexandria database"}, "ground_state": {"method": "r²SCAN", "program": "dft", "energy_above_hull_meV_per_atom": 7, "magnetic_order": "none"}, "notes_on_the_results": {"notes": ["Of the 8.77 that the ions add to the mean permittivity, 1.45 comes from the vibration at 379 cm⁻¹ (kinetic energy 63% O and 32% Sc), 1.30 from that at 229 cm⁻¹ (68% O, 20% Ga and 13% Sc) and 1.05 from that at 362 cm⁻¹ (65% O and 31% Sc). The lowest vibration that adds 0.1 or more is at 140 cm⁻¹ (43% Sc, 42% Ga and 15% O), and adds 0.15. The polar vibrations' mean frequency, weighted by what each adds and taken over inverse squares, is 298 cm⁻¹.", "The lowest optical vibration's kinetic energy is 60% Ga, 24% Sc and 16% O, and the highest one's 95% O.", "The structure's symmetry forbids piezoelectricity.", "The remaining notes are on the crystal's structure and ground state.", "The crystal lies 7 meV per atom above another structure of this formula, one from the Materials Project in space group P6_3cm."]}, "run_times": {"this_property": ["r²SCAN DFPT Γ-point phonons, permittivity and Born charges with their ground state (20 atoms, 48 k-points, 96-point k-mesh for the field's response in a reduced basis): 12 min on 16 vCPUs (Intel Xeon)."]}}